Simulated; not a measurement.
{"formula": "Nb9MoO25", "space_group": "C2", "property": "surface energy and work function", "of": {"face": "(1 0 0)", "termination": "half a plane of O, with NbO at 0.50 Å beneath it as cut"}, "method": {"name": "r²SCAN+U (U = 2.7 eV on Mo) on a slab", "program": "dft", "known_error": "In our r²SCAN tests on four faces of Fe and Ni, work functions were 0.25 to 1.0 eV too low, and Fe's mean surface energy matched measurement; other magnets' are untested. No slab in those tests had a U."}, "notes": ["The slab was started in the crystal's magnetic order, and no other was tried at the face.", "The surface stress is rough: in our test on one face of a metal, it went from 0.8 to 1.9 N/m with the mesh and the thickness.", "The cut leaves half of one plane on each side, and a face that ends in a whole plane can have very different values.", "The cut breaks 13.2 Nb–O (1.85 to 2.30 Å) bonds per nm², for the two new faces together.", "With a U, the d or f electrons at a face may have several states, and no other was sought.", "The remaining notes are on the crystal's structure and ground state.", "r²SCAN+U can choose the wrong magnetic order, or give one to a crystal that really has none."], "caution": "Some of these results are doubtful; see the notes after them.", "values": {"surface_energy_J_per_m2": 0.85, "work_function_eV": null, "tensile_surface_stress_averaged_over_directions_N_per_m": 1.7, "outer_atoms_move_out_from_slab_middle_A": {"O": -0.27}}, "structure": {"cell": {"a": 22.481, "b": 3.821, "c": 15.897, "beta": 135}, "sites": [["Nb", "2a", 0, 0, 0], ["Nb", "4c", 0.0971, 0.9725, 0.3181], ["Nb", "4c", 0.124, 0.9639, 0.807], ["Nb", "4c", 0.183, 0.476, 0.559], ["Nb", "4c", 0.2209, 0.9678, 0.1238], ["Mo", "2b", 0, 0.2199, 0.5], ["O", "2a", 0, 0.479, 0], ["O", "4c", 0.0154, 0.9693, 0.7365], ["O", "4c", 0.0498, 0.9753, 0.1672], ["O", "4c", 0.0568, 0.4707, 0.4827], ["O", "4c", 0.074, 0.9693, 0.6308], ["O", "4c", 0.1112, 0.472, 0.3634], ["O", "4c", 0.1173, 0.9722, 0.0675], ["O", "4c", 0.1484, 0.4675, 0.8072], ["O", "4c", 0.1588, 0.9724, 0.5104], ["O", "4c", 0.1768, 0.9683, 0.9636], ["O", "4c", 0.2132, 0.9711, 0.39], ["O", "4c", 0.2211, 0.4701, 0.7057], ["O", "4c", 0.2478, 0.9681, 0.859]], "relaxed_in": "r²SCAN+U (U = 2.7 eV on Mo)", "starting_structure": "a guess, made by putting other elements into another crystal's structure, and relaxing or resizing it with learned potentials", "slab": {"atoms": 70, "thickness_A": 15.9, "surface_cell": {"a": 3.82, "b": 15.9, "gamma": 90.0}}}, "ground_state": {"method": "r²SCAN+U", "program": "dft", "energy_above_hull_meV_per_atom": 15, "magnetic_order": "ferromagnetic", "kind_of_order_is_decided_in_this_method": false}, "notes_on_the_results": {"notes": ["The crystal has next to no gap, but the slab has one of 1.00 eV, and its Fermi level is taken at the middle of that. So its levels are unreliable, and aren't given as values.", "By its gap, even the slab's middle seems to have lost the crystal's carriers. So the surface energy and stress may depend on the slab's thickness, and needn't be a thick crystal's.", "Relaxing moves O atoms by up to 2.0 Å, so the values are of a face that has rearranged, and may no longer end as it was cut.", "The slab is bare and stoichiometric. A learned potential (PET-OMat) chose its cut and starting positions, from which r²SCAN+U relaxed it. A reconstruction may have been missed, and no other thickness was tried.", "Another cut of this face gives 0.92 J/m².", "The remaining notes are on the crystal's structure and ground state.", "The ground state's Fermi level lies about 0.2 eV above a gap of about 2.7 eV, with 1 electron between them for every 35 atoms. A functional without exact exchange, or a high symmetry, can spread out a carrier that the real crystal traps.", "The crystal comes out as a metal with its U, which suits insulators: a U favours moments, and an order of charges or orbitals that would open a gap can be missed."]}, "run_times": {"this_property": ["The learned potential PET-OMat, first guess at the structure, which DFT may not use (35 atoms): 9 s on 4 vCPUs (AMD EPYC).", "The learned potential PET-OMat, screening and relaxations of candidate slabs, 5 runs: from 2.3 min (at most 96 atoms, 1 face) to 7.7 min (at most 174 atoms, 9 faces) on 16 vCPUs, summing to 20 min.", "r²SCAN+U relaxation in a fixed cell, 6 runs (spin-polarised, cell with vacuum): from 3.1 min (35 atoms, 40 k-points, 8 steps) to 21 min (70 atoms, 30 k-points, 13 steps) on 16 vCPUs (Intel Xeon), summing to 58 min.", "r²SCAN+U single point, 9 runs (spin-polarised): from 3.5 min (35 atoms, 450 k-points) to 14 min (35 atoms, 540 k-points) on 16 vCPUs, summing to 66 min.", "r²SCAN+U single point with band energies, 2 runs (70 atoms, 60 k-points, bands at 21 k-points, spin-polarised, cell with vacuum): 4.8 to 10 min each on 16 vCPUs.", "Together these used 42 vCPU-hours.", "These runs were for 6 cuts of its faces together."]}}